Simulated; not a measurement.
{"formula": "Cu2In", "space_group": "P6_3/mmc", "property": "vacancy", "of": {"defect": "Cu vacancy", "charge": 0}, "method": {"name": "r²SCAN supercell, relaxed in a fixed cell", "program": "dft", "known_error": "In 25 pure metals the vacancy's energy was 0.3 eV from the measured one on average and up to 1.1 eV off; no alloy or metallic compound was checked, and of magnetic compounds only two oxides, whose O vacancies were 0.3 and 0.9 eV too high."}, "notes": ["An element's sites are numbered in the order in which the structure lists them.", "The remaining notes are on the crystal's structure and ground state.", "A real form can lie above another if it is made at high pressure or temperature. DFT can also misrank two forms, as r²SCAN puts rutile above anatase, and hcp Co above bcc."], "caution": "The crystal's structure or ground state is in some doubt; see the notes after the results.", "structure": {"cell": {"a": 4.405, "c": 5.31}, "sites": [["Cu", "2a", 0, 0, 0], ["Cu", "2c", "1/3", "2/3", 0.25], ["In", "2d", "1/3", "2/3", 0.75]], "relaxed_in": "r²SCAN", "starting_structure": "a calculated one from the Materials Project"}, "values": {"formation_energy_with_its_atom_put_in_its_element_eV": null, "element_as": null, "change_of_net_moment_muB": null}, "ground_state": {"method": "r²SCAN", "program": "dft", "energy_above_hull_meV_per_atom": 105, "magnetic_order": "none"}, "notes_on_the_results": {"notes": ["Its energy isn't settled. The crystal itself has a lower form, into which the defect lets it relax. With the atom put back, the supercell of 48 atoms relaxes to 6 meV per atom under the crystal, or 0.31 eV in all. There In has moved furthest, by 1.30 Å, and to within 0.1 Å the space group is Fmm2. In a metal, so small a gain may come from the sampling of k-points. In a supercell of 48 atoms that repeats every 9.3 Å, the calculation gave −1.50 eV for the vacancy on Cu2, against fcc Cu (space group Fm-3m). The vacancy is set against the supercell relaxed without it, which lies 0.31 eV under the undistorted crystal. A lone vacancy's energy in this crystal may be very different, so nothing here counts as a value. A learned potential (PET-OMat) finds the crystal itself ready to distort, as DFT does, so DFT started from the undistorted crystal. Other minima weren't looked for, and one may be lower.", "The remaining notes are on the crystal's structure and ground state.", "Another structure of this formula, one from Alexandria in space group Fd-3m, lies 102 meV per atom below the crystal."]}, "run_times": {"this_property": ["The learned potential PET-OMat, relaxations of a supercell with a vacancy (47 atoms, 2 defect positions): 20 s on 16 vCPUs (Intel Xeon).", "r²SCAN relaxation in a fixed cell, 3 runs (3×3×3 k-mesh): from 55 s (47 atoms, 8 steps) to 75 s (47 atoms, 10 steps) on 16 vCPUs (AMD EPYC), summing to 3.3 min.", "r²SCAN single point, 6 runs: from 35 s (47 atoms, 3×3×3 k-mesh, spin-polarised) to 2.1 min (47 atoms, 192 k-points) on 16 vCPUs (AMD EPYC), summing to 7.0 min.", "r²SCAN single point, 2 runs (6 atoms): 8 s (216 k-points) and 24 s (1,536 k-points) on 4 vCPUs (AMD EPYC).", "Together these used 2.9 vCPU-hours.", "Its runs, timed or not, include those on the perfect crystal, but not any shared ones behind its element's energy."]}}